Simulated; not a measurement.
{"formula": "Y2SiO5", "space_group": "C2/c", "property": "surface energy and band edges", "of": {"face": "(1 0 -1)", "termination": "O, with O at 0.24 Å and Y at 0.44 Å beneath it as cut"}, "method": {"name": "r²SCAN on a slab, with HSE06 for the band edges that are marked so", "program": "dft", "known_error": "In our tests on ten faces, ionisation energies were on average 0.4 eV off in HSE06 and 0.8 in r²SCAN, and up to 1.1 and 1.7 too low (MgO), and seven faces' affinities 0.3 and 0.4 eV off on average, and up to 0.9 and 1.2; the surface energy is untested."}, "notes": ["The band edges are the crystal's own, and leave out the face's states in the gap.", "The cut breaks 14.2 Y–O (2.21 to 2.34 Å) bonds per nm², for the two new faces together.", "The slab is bare and stoichiometric. A learned potential (PET-OMat) chose its cut and starting positions, from which r²SCAN relaxed it, with its middle held. A reconstruction may have been missed.", "The remaining notes are on the crystal's structure and ground state.", "The gap in r²SCAN is typically 20 to 30% too narrow, by our tests."], "structure": {"cell": {"a": 14.434, "b": 6.736, "c": 10.424, "beta": 122.21}, "sites": [["Y", "8f", 0.0366, 0.2446, 0.4652], ["Y", "8f", 0.1415, 0.1237, 0.8351], ["Si", "8f", 0.1814, 0.4094, 0.3076], ["O", "8f", 0.0179, 0.0955, 0.8976], ["O", "8f", 0.0896, 0.4984, 0.1419], ["O", "8f", 0.1191, 0.2131, 0.3203], ["O", "8f", 0.2037, 0.1465, 0.6752], ["O", "8f", 0.2005, 0.4322, 0.9375]], "relaxed_in": "r²SCAN", "starting_structure": "a measured one from the Crystallography Open Database", "slab": {"atoms": 128, "thickness_A": 20.3, "surface_cell": {"a": 6.74, "b": 12.51, "gamma": 90.0}}}, "values": {"surface_energy_J_per_m2": 1.11, "ionisation_energy_eV": 7.34, "electron_affinity_eV": 1.88, "ionisation_energy_hse06_eV": 8.1, "electron_affinity_hse06_eV": 1.58, "gap_at_face_eV": 4.83, "filled_surface_states_above_valence_top_eV": 0.42, "empty_surface_states_below_conduction_bottom_eV": 0.21, "tensile_surface_stress_averaged_over_directions_N_per_m": 1.0, "outer_atoms_move_out_from_slab_middle_A": {"O": -0.14}}, "ground_state": {"method": "r²SCAN", "program": "dft", "energy_above_hull_meV_per_atom": 0, "magnetic_order": "none"}, "run_times": {"this_property": ["The learned potential PET-OMat, first guess at the structure, which DFT may not use (32 atoms): 9 s on 4 vCPUs (AMD EPYC).", "The learned potential PET-OMat, screening and relaxations of candidate slabs, 3 runs (at most 128 atoms): from 2.5 min (1 face) to 12 min (14 faces) on 16 vCPUs (Intel Xeon), summing to 18 min.", "r²SCAN relaxation in a fixed cell, 6 runs (cell with vacuum): from 4.3 min (64 atoms, 9 k-points, 7 steps) to 11 min (128 atoms, 6 k-points, 9 steps) on 16 vCPUs, summing to 45 min.", "r²SCAN single point, 10 runs: from 14 s (64 atoms, 4 k-points, cell with vacuum) to 2.2 min (128 atoms, 6 k-points, cell with vacuum) on 16 vCPUs, summing to 8.3 min.", "r²SCAN single point, 2 runs (32 atoms): 22 s (3×3×3 k-mesh) and 33 s (30 k-points) on 4 vCPUs (Intel Xeon).", "r²SCAN single point with band energies, 3 runs (cell with vacuum): from 3.5 min (96 atoms, 9 k-points, bands at 20 k-points) to 4.5 min (96 atoms, 9 k-points, bands at 17 k-points) on 16 vCPUs, summing to 12 min.", "r²SCAN single point with band energies, 2 runs (32 atoms, bands at 1 k-point): 23 s (16 k-points) and 25 s (18 k-points) on 4 vCPUs (Intel Xeon).", "HSE06 single point with band energies (32 atoms, 16 k-points, bands at 1 k-point): 97 s on 16 vCPUs (AMD EPYC).", "HSE06 single point (96 atoms, 2 k-points, cell with vacuum): 6.3 min on 32 vCPUs (AMD EPYC).", "HSE06 single point, 2 runs (64 atoms, 4 k-points, cell with vacuum): 10 to 37 min each on 16 vCPUs.", "Together these used 39 vCPU-hours.", "These runs were for 3 cuts of its faces together."]}}